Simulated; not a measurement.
{"formula": "ZnMoO4", "space_group": "C2/m", "property": "lattice thermal conductivity", "of": {"temperature_K": 300}, "method": {"name": "harmonic phonons by finite displacements in r²SCAN", "program": "Our DFT code for the forces and phonopy 4.13 for the interpolation, with our own scripts for the force constants and sums", "known_error": "In our tests of r²SCAN, 11 of 136 crystals with a measured structure had an imaginary mode, and in 7 crystals whose lowest mode was at 20i to 73i cm⁻¹, VASP's lay within 9 cm⁻¹ of it."}, "notes": ["Wavevectors q are in the reciprocal axes of the conventional cell.", "The remaining notes are on the crystal's structure and ground state.", "In a wide-gap oxide of Ti, V, Nb, Ta, Mo or W, the gap in r²SCAN is typically 0 to 15% below the measured edge of absorption, by our tests."], "caution": "Some of these results are doubtful; see the notes after them.", "values": {"conductivity_W_per_m_K": null}, "structure": {"cell": {"a": 10.301, "b": 9.296, "c": 7.025, "beta": 107.1}, "sites": [["Zn", "4g", 0, 0.1811, 0], ["Zn", "4i", 0.2025, 0, 0.3574], ["Mo", "4h", 0, 0.2496, 0.5], ["Mo", "4i", 0.2695, 0, 0.904], ["O", "4i", 0.141, 0, 0.0393], ["O", "4i", 0.1982, 0, 0.6435], ["O", "8j", 0.0414, 0.1526, 0.3026], ["O", "8j", 0.1347, 0.3444, 0.029], ["O", "8j", 0.1418, 0.3553, 0.6091]], "relaxed_in": "r²SCAN", "starting_structure": "a guess, made by putting other elements into another crystal's structure, and relaxing or resizing it with learned potentials"}, "ground_state": {"method": "r²SCAN", "program": "our DFT code", "energy_above_hull_meV_per_atom": 14, "magnetic_order": "none"}, "notes_on_the_results": {"notes": ["No conductivity was calculated, since the Boltzmann equation needs every phonon to be real.", "There are imaginary modes at 2 of the 6 wavevectors that were calculated. The lowest calculated mode is 40i cm⁻¹ at q = (1, 0, 1/2). It has 95% of its kinetic energy on O. O moves furthest. So the crystal would distort at 0 K, unless zero-point motion prevents it. Heat can make such a structure stable, which harmonic phonons can't show.", "The remaining notes are on the crystal's structure and ground state.", "The crystal lies 14 meV per atom above another structure of this formula, one from the Materials Project in space group P2/c.", "Another structure of this formula, a measured one (COD 1528282) in space group P-1, lies 13 meV per atom below the crystal."]}, "run_times": {"this_property": ["Our DFT code, r²SCAN single point (24 atoms, 4×4×4 k-mesh): 22 s on 4 vCPUs (AMD EPYC).", "Our DFT code, r²SCAN single point, 176 runs: from 9 s (24 atoms, 4×4×4 k-mesh) to 70 s (48 atoms, 32 k-points) on 16 vCPUs (AMD EPYC), summing to 70 min.", "Our DFT code, r²SCAN DFPT permittivity and Born charges with their ground state (24 atoms, 36 k-points, further k-points of its own for the field's response): 18 s on 16 vCPUs (AMD EPYC).", "phonopy, phonon spectrum and thermal properties from given force constants (24 atoms): 8 s on 4 vCPUs (AMD EPYC).", "phonopy, phonon density of states from given force constants (24 atoms): 3 s on 4 vCPUs (AMD EPYC).", "Together these used 19 vCPU-hours."]}}